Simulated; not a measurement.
{"formula": "Na2BeF4", "space_group": "P2_1/c", "property": "band gap", "method": {"name": "HSE06, without phonons or spin–orbit coupling, but for the values that name the coupling", "program": "dft"}, "structure": {"cell": {"a": 5.533, "b": 7.926, "c": 8.773, "beta": 118.44}, "sites": [["Na", "4e", 0.0865, 0.1562, 0.3735], ["Na", "4e", 0.3531, 0.0137, 0.1338], ["Be", "4e", 0.2544, 0.6952, 0.9621], ["F", "4e", 0.0154, 0.6821, 0.433], ["F", "4e", 0.1743, 0.6067, 0.7896], ["F", "4e", 0.2876, 0.5644, 0.1015], ["F", "4e", 0.4818, 0.1957, 0.9777]], "relaxed_in": "r²SCAN", "starting_structure": "a measured one from the Crystallography Open Database"}, "values": {"band_gap_eV": 9.21, "gap_type": "direct", "valence_top_at": "Γ", "conduction_bottom_at": "Γ", "least_direct_gap_eV": 9.21, "band_gap_with_spin_orbit_eV": 9.21}, "ground_state": {"method": "r²SCAN", "program": "dft", "energy_above_hull_meV_per_atom": 0, "band_gap_eV": 7.8, "magnetic_order": "none"}, "notes_on_the_results": {"notes": ["Spin–orbit coupling doesn't change the gap in r²SCAN on this structure, and so is taken not to change HSE06's."], "on_the_method": {"known_error": "In our tests on 19 halides to which it gave over 6 eV, HSE06 was 2 eV narrower than the measured gap on average."}}, "run_times": {"this_property": ["HSE06 single point with band energies (28 atoms, 20 k-points, bands at 7 k-points): 33 s on 16 vCPUs (AMD EPYC).", "r²SCAN+SOC single point with band energies (28 atoms, 36 k-points, with a search for the band edges over many further k-points): 20 s on 16 vCPUs (AMD EPYC).", "Together these used 14 vCPU-minutes.", "Of these, the runs added for a study of the band edges with spin–orbit coupling (methods run: r²SCAN+SOC) used 5.3 vCPU-minutes.", "A calculation may also rest on runs that weren't added for it."]}}